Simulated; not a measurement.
{"formula": "GaAl2Sb3", "space_group": "Cc", "property": "point defect", "of": {"defect": "C on Sb's site", "site": ["Sb", "4a", 0.1244, 0.2489, 0.8752]}, "method": {"name": "r²SCAN+rVV10 supercell at one k-point, searched from several starting structures in PBEsol, corrected for its size, and set against HSE06's band edges", "program": "VASP 6.6.1, with our DFT code for the band edges and the permittivity, and pydefect 0.10.1 for the correction", "known_error": "Twenty-four acceptors' levels were 0.26 eV from measured ones on average, and mostly too deep; formation energies were 0.5 eV off for Schottky and Frenkel pairs, nearly all in halides, and a like calculation of neutral oxygen vacancies was 0.8 eV off."}, "notes": ["Only the nearest neighbours are listed, so longer bonds may be left out.", "The remaining notes are on the crystal's structure and ground state.", "The gap in r²SCAN+rVV10 is typically 20 to 30% too narrow, by our tests.", "With spin–orbit coupling a gap in r²SCAN+rVV10 is usually too narrow, so it needn't be nearer the real one than the gap without."], "values": {"host_band_gap_eV": 1.58, "stable_charges": [0, -1], "transition_levels": [{"charges": "0/-1", "above_valence_band_eV": 0.03, "below_conduction_band_eV": 1.56, "kind": "shallow acceptor"}], "formation_energy_with_fermi_level_at_valence_band_top_eV": {"0": 2.25, "-1": 2.27}, "formation_energy_with_fermi_level_in_mid_gap_eV": 1.48, "growth_for_these_energies": {"favours_the_defect": "most", "chemical_potentials_from_elements_at_0_K_eV": {"C": 0.0, "Sb": -0.08}, "in_equilibrium_with": ["elemental C", "solid GaSb from the Materials Project", "solid Al₄C₃ from the Materials Project"]}}, "structure": {"cell": {"a": 7.518, "b": 13.024, "c": 7.519, "beta": 109.38}, "sites": [["Ga", "4a", 0, 0.0828, 0], ["Al", "4a", -0.0003, 0.2496, 0.5], ["Al", "4a", 0.0005, 0.4165, 1.0003], ["Sb", "4a", 0.1244, 0.0826, 0.3736], ["Sb", "4a", 0.1244, 0.2489, 0.8752], ["Sb", "4a", 0.1266, 0.4166, 0.3756]], "relaxed_in": "r²SCAN+rVV10", "starting_structure": "a calculated one from the Alexandria database"}, "ground_state": {"method": "r²SCAN+rVV10", "program": "our DFT code", "energy_above_hull_meV_per_atom": 3, "magnetic_order": "none"}, "notes_on_the_results": {"notes": ["Charges from +1 to −1 were calculated, in a supercell of 48 atoms whose images lie 11.5 Å apart. There, at one mean-value k-point, away from Γ, VASP relaxed eight defect structures with PBEsol, and then, with r²SCAN+rVV10, the best at each charge that the defect held. A relaxation stops, often at its first step in the second functional, once it is predicted to gain under 4 meV more in the first or 8 meV in the second, and that gain is counted. One that runs out of steps may have up to 50 meV left. The size correction (after Kumagai and Oba) uses a static permittivity of 12.7 to 12.8 by axis. Of three sites it is on the one that is lowest at a charge of −1, by 0.03 and 0.31 eV in PBEsol. Its other charges were started only there, and on another site its levels may differ.", "Aligned by the mean electrostatic potential, HSE06's valence-band top lies 0.18 eV below r²SCAN+rVV10's, and its conduction-band bottom 0.15 eV above r²SCAN+rVV10's, whose gap is 1.25 eV with the supercell's settings. These values leave out spin–orbit coupling, which narrows the ground state's gap by 0.21 eV. Unless it is said below, a deep level stays put while those edges move, so its depth changes by that edge's shift.", "The level (0/−1) is shallow: no deeper state of its hole was found by a search that began in PBEsol, and a hydrogen-like model with a calculated band mass of 0.34 free-electron masses binds it by roughly 0.029 eV.", "At a charge of −1, it has 3 Al at 2.03 Å and 1 Ga at 2.10 Å, where Sb had 1 Ga at 2.65 Å and 3 Al at 2.66 Å.", "These energies put the crystal 3 meV per atom above its competing phases of other formulas, which is within the functional's error, so it is taken as level with them, which narrows the chemical potentials' range or fixes them."]}, "run_times": {"this_property": ["Our DFT code, r²SCAN single point, 2 runs (12 atoms): 10 s (3×3×3 k-mesh) and 43 s (5×5×5 k-mesh) on 4 vCPUs.", "Our DFT code, r²SCAN single point with band energies (12 atoms, 3×3×3 k-mesh, bands at 76 k-points): 12 s on 16 vCPUs (Intel Xeon).", "Our DFT code, r²SCAN single point with band energies, 4 runs (12 atoms): from 11 s (3×3×3 k-mesh, bands at 9 k-points) to 20 s (4×4×4 k-mesh, bands at 4 k-points) on 4 vCPUs (AMD EPYC), summing to 67 s.", "Our DFT code, HSE06 single point with band energies (12 atoms, 36 k-points, bands at 2 k-points): 2.2 min on 16 vCPUs (AMD EPYC).", "Our DFT code, r²SCAN DFPT Γ-point phonons, permittivity and Born charges with their ground state (12 atoms, 4×4×4 k-mesh, 6×6×6 k-mesh for the density and further k-points of its own for the field's response): 4.3 min on 16 vCPUs (AMD EPYC).", "pydefect, finite-size charge corrections, 7 runs: 2 to 3 s each on 4 vCPUs, summing to 16 s.", "Its runs, timed or not, include those on the perfect crystal, and any on an element, but not those behind its hull of competing phases."]}}